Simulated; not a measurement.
{"formula": "HfMn6Ga6", "space_group": "Imm2", "property": "Bader charges", "method": {"name": "r²SCAN, with Bader's analysis of the density", "program": "our DFT code", "known_error": "In our tests on over 100 crystals, our DFT code's and VASP's mean charges of an element differed by 0.01 e in the median, and by about 0.3 e at most, in perchlorates, where our DFT code's match a calculation with all the electrons."}, "notes": ["Sites are numbered by element in the order of the structure's list, and are given only where an element's atoms differ by 0.05 e or more.", "A Bader charge is not an oxidation state: in a salt it's usually smaller, and in an alloy it also counts how the atoms share the space.", "Our own script averages the atoms' charges, and gives any maximum of the density on a bond between two like atoms of a non-metal or metalloid to those atoms.", "Electrons between the atoms, as in an electride, count as an atom's unless the density has a maximum there.", "The values leave out spin–orbit coupling.", "The remaining notes are on the crystal's structure and ground state.", "r²SCAN can give a metal moments that are too large, or that the real one lacks, and can choose the wrong order.", "r²SCAN's large moments on Mn made several metals' volumes over 5% too large in our tests."], "values": {"mean_charges_e": {"Hf": 1.52, "Mn": 0.15, "Ga": -0.4}, "charges_of_unlike_sites_e": {"Ga1": -0.34, "Ga2": -0.57, "Ga3": -0.29}, "mean_basin_volumes_Å3": {"Hf": 15.7, "Mn": 12.9, "Ga": 16.9}}, "structure": {"cell": {"a": 8.464, "b": 8.907, "c": 5.165}, "sites": [["Hf", "2a", 0, 0, 0], ["Mn", "4c", 0.2465, 0, 0.4919], ["Mn", "8e", 0.2451, 0.2533, 0.2269], ["Ga", "4c", 0.3404, 0, 0.0075], ["Ga", "4d", 0, 0.1643, 0.4866], ["Ga", "4d", 0, 0.3434, 0.9574]], "relaxed_in": "r²SCAN", "starting_structure": "a calculated one from the Open Quantum Materials Database"}, "ground_state": {"method": "r²SCAN", "program": "our DFT code", "energy_above_hull_meV_per_atom": 49, "magnetic_order": "antiferromagnetic"}, "notes_on_the_results": {"notes": ["The remaining notes are on the crystal's structure and ground state.", "The crystal's relaxation began in space group Immm with 13 atoms in the primitive cell, and didn't keep that symmetry."]}, "run_times": {"this_property": ["Our DFT code, r²SCAN single point with Bader charges (26 atoms, 224 k-points, spin-polarised): 2.2 min on 16 vCPUs (AMD EPYC)."]}}